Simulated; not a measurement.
{"formula": "UTeBr3", "space_group": "P2/c", "property": "magnetic ground state among collinear orders", "method": {"name": "r²SCAN+rVV10", "program": "dft", "known_error": "On compounds of Ce, Yb and the actinides in our tests, it told rightly whether a magnet has a net moment or is an antiferromagnet in 29 of 41, and gave moments to 30 of 43 that have no magnetic order. Its competing phases and elements may have used any of our builds. Put on one zero, their energies agreed within 0.13 meV per atom in nine of ten, but about one magnetic run in fifty ended in another state."}, "notes": ["The moments are spins alone, and a site's is that within a sphere whose radius is about 0.4 of its atom's shortest bond.", "A label such as Br1 counts that element's sites, in the structure's order.", "The values with spin–orbit coupling rest on a further run, with no atom moved and the spins started along c. All the others leave it out. A small change in an actinide's spin doesn't show that the coupling matters little.", "A partly filled 5f shell has several states in r²SCAN, and a calculation can end in one that is up to 0.1 eV per atom above the lowest, with another gap and another ranking of the magnetic orders.", "The moments on uranium are the spins alone, without the orbital moment, which opposes the spin and is usually as large or larger. The real moments on uranium, and their order, may be quite different, or they may vanish.", "r²SCAN puts the filled 5f levels of uranium too high and the empty ones too low, so the real gap may be much wider than r²SCAN's, as it was by 1.5 to 2 eV in our tests of three dioxides.", "With spin–orbit coupling a gap in r²SCAN+rVV10 is usually too narrow, so it needn't be nearer the real one than the gap without."], "caution": "Some of these results are doubtful; see the notes after them.", "values": {"magnetic_order": "ferromagnetic", "kind_of_order_is_decided_in_this_method": false, "net_moment_μB_per_formula_unit": 2.0, "magnetisation_T": 0.13, "site_moments_μB": {"U": 2.02, "Te": -0.09, "Br1": -0.03, "Br2": -0.04, "Br3": -0.04}, "with_spin_orbit": {"sizes_of_spin_moments_μB": {"U": 1.89}, "net_spin_moment_μB_per_formula_unit": 1.91}, "without_it_on_the_same_k_points": {"sizes_of_spin_moments_μB": {"U": 2.02}, "net_spin_moment_μB_per_formula_unit": 2.0}, "list_of_orders": [{"order": "spins opposed in none of the U–U pairs at 3.67 Å, none at 5.94 Å and all at 6.50 Å", "energy_meV_per_magnetic_atom": -2.0}, {"order": "spins opposed in none of the U–U pairs at 3.67 Å, all at 5.94 Å and all at 6.50 Å", "energy_meV_per_magnetic_atom": -1.9}, {"order": "spins opposed in all of the U–U pairs at 3.67 Å, all at 5.94 Å and all at 6.50 Å", "energy_meV_per_magnetic_atom": -0.3}, {"order": "spins opposed in all of the U–U pairs at 3.67 Å, all at 5.94 Å and none at 6.50 Å", "energy_meV_per_magnetic_atom": -0.3}, {"order": "parallel spins", "energy_meV_per_magnetic_atom": 0}]}, "structure": {"cell": {"a": 6.744, "b": 7.51, "c": 14.18, "beta": 100.39}, "sites": [["U", "4g", 0.0863, 0.148, 0.1343], ["Te", "4g", 0.1895, 0.4406, 0.3013], ["Br", "4g", 0.1825, 0.1789, 0.5486], ["Br", "4g", 0.2575, 0.0421, 0.8086], ["Br", "4g", 0.3584, 0.3229, 0.0521]], "relaxed_in": "r²SCAN+rVV10", "starting_structure": "a calculated one from the Alexandria database"}, "ground_state": {"method": "r²SCAN+rVV10", "program": "dft", "energy_above_hull_meV_per_atom": 118}, "notes_on_the_results": {"notes": ["By their coarse meshes of k-points, the list's energies can be several meV off.", "The crystal's relaxation moved far from the starting structure.", "The magnetic order is undecided, since the lowest states are too close to rank with confidence. One of them has opposed spins and no net moment, and the values are for another.", "This is the lowest state found from 24 collinear starts. The list's distances and energies, per U, are from rougher runs with fewer k-points, on the structure relaxed from parallel spins. With the two compared states relaxed and with the full k-points, the lowest of them no longer lies lower. The list leaves out further states, from −0.3 up."]}}